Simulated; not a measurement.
{"formula": "NdCuSb2", "space_group": "P4/nmm", "property": "orbital make-up of the electronic states", "method": {"name": "r²SCAN, with Löwdin's projections of the states", "program": "our DFT code", "known_error": "In our tests on 61 crystals, our DFT code and VASP agreed within 0.05 eV on a centre and 1 point on a share nine times in ten, but another choice of orbitals often changes a share by 10 to 60% of itself, and typically moves a centre by 0.1 eV, or by 0.3 for an early metal's d and 0.7 for a metal's p."}, "notes": ["Our DFT code projects the states on free atoms' orbitals, made orthogonal by Löwdin's method, and our own script averages over energy, so counts and shares are approximate.", "A shell's centre is the mean energy of the middle 80% of its filled states, over all its element's atoms, and its marks are the means around their 10% and 90% points. Its count includes its share of the bonds, so a formally empty shell has one too.", "Energies are from the Fermi level, and states are counted down to −12 eV, or −17 for Nd 5d, Sb 5s and Sb 5p. A shell may have gaps between its marks, so its centre is a mean and needn't be a level. Weight in a distant band can pull a mark far out, and the centre too.", "Densities of states are of both spins, and are converged to about 5%, except beside narrow peaks and in dips. Those at the Fermi level are averaged over about 0.1 eV, so beside a steep edge they take in its tail.", "The rest of the states lies in shells that aren't named, such as most elements' outer s, or in no orbital, as between the atoms. Most metals' empty p shells aren't projected on, so their neighbours' counts and shares take in part of that weight.", "The d shell of Nd is wide enough to take in part of the neighbours' states, so its weight in the filled states and at the Fermi level can be too high.", "These states are calculated without spin–orbit coupling, which would split Sb 5p.", "The remaining notes are on the crystal's structure and ground state.", "Nd is calculated as trivalent, with its 4f electrons held in the core, so their moment and levels are left out. Its PAW file is pslibrary's, regenerated with an added f projector that was set by agreement with VASP.", "The ground state's values with spin–orbit coupling are our DFT code's without it, plus the changes that VASP finds in r²SCAN, since our DFT code can't add it with our PAW files that hold 4f electrons in the core."], "values": {"filled_shells": {"Nd 5d": {"electrons_per_atom": 2.3, "centre_eV": -2.63, "lower_mark_eV": null, "upper_mark_eV": -0.7}, "Cu 3d": {"electrons_per_atom": 9.8, "centre_eV": -3.13, "lower_mark_eV": -4.0, "upper_mark_eV": -2.0}, "Sb 5s": {"electrons_per_atom": 1.6, "centre_eV": -9.56, "lower_mark_eV": -11.1, "upper_mark_eV": -5.0}, "Sb 5p": {"electrons_per_atom": 3.6, "centre_eV": -3.0, "lower_mark_eV": -5.7, "upper_mark_eV": -0.9}}, "states_at_the_fermi_level_per_eV_per_atom": 0.32, "mean_states_per_eV_per_atom_in_ranges_from_the_fermi_level": {"−1.5 to 0 eV": 0.47, "−0.3 to 0 eV": 0.31, "0 to 0.3 eV": 0.2, "0 to 1.5 eV": 0.21}, "shares_at_the_fermi_level_percent": {"Sb 5p": 60, "Nd 5d": 21, "Cu 3d": 9, "Sb 5s": 4, "the rest": 5}, "states_at_the_fermi_level_per_eV_per_atom_of_its_element": {"Nd 5d": 0.27, "Cu 3d": 0.11, "Sb 5s": 0.029, "Sb 5p": 0.38}}, "structure": {"origin_choice": 2, "cell": {"a": 4.319, "c": 10.333}, "sites": [["Nd", "2c", 0.25, 0.25, 0.2528], ["Cu", "2a", 0.75, 0.25, 0], ["Sb", "2b", 0.75, 0.25, 0.5], ["Sb", "2c", 0.25, 0.25, 0.851]], "relaxed_in": "r²SCAN", "starting_structure": "a calculated one from the Materials Project"}, "ground_state": {"method": "r²SCAN", "program": "our DFT code", "energy_above_hull_meV_per_atom": 0, "magnetic_order_without_4f_moments": "none"}, "notes_on_the_results": {"notes": ["Part of Nd 5d lies far down, among the s bands, which pull its lower mark down to −7.9 eV, so that isn't given as a value.", "Within 1.5 eV of the Fermi level the density of states, per eV and atom and averaged over about 0.1 eV, is highest (0.72) at the lower end of that range. Within 1.5 eV of the Fermi level it is lowest (0.15) at +0.50 eV."]}, "run_times": {"this_property": ["Our DFT code, r²SCAN single point with density of states (8 atoms, 256 k-points, 1,575-point k-mesh for the density of states): 15 s on 16 vCPUs (AMD EPYC)."]}}